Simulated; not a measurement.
{"formula": "CaLaSbTe", "space_group": "R3m", "property": "relaxed structure and formation energy", "method": {"name": "r²SCAN+rVV10", "program": "dft", "known_error": "On compounds with a large volume per atom in our tests, it missed measured formation enthalpies by 0.06 eV per atom and volumes by 1.7% on average. Its competing phases and elements may have used one too. Put on one zero, their energies agreed within 0.13 meV per atom in nine of ten, but about one magnetic run in fifty ended in another state."}, "notes": ["A learned potential took the relaxation's first steps, and DFT finished it. No distortion of lower symmetry was looked for, except any that an order of spins or orbitals brings, so the crystal may be unstable against one.", "The values with spin–orbit coupling rest on a further run, with no atom moved. All the others leave it out.", "The hull is built from a list of measured and predicted phases of these elements, in the same method. Most of those were relaxed by a learned potential and then loosely by DFT, which in a few left the potential's cell as it was.", "Our list of phases has no other structure of this formula, so none was compared.", "Without spin–orbit coupling, a narrow gap in r²SCAN+rVV10 of a compound of Sb, Te, Hg or Tl can be too wide as well as too narrow.", "With spin–orbit coupling a gap in r²SCAN+rVV10 is usually too narrow, so it needn't be nearer the real one than the gap without."], "caution": "Some of these results are doubtful; see the notes after them.", "structure": {"cell": {"a": 4.59, "c": 22.221}, "sites": [["Ca", "3a", 0, 0, 0], ["La", "3a", 0, 0, 0.4921], ["Sb", "3a", 0, 0, 0.7462], ["Te", "3a", 0, 0, 0.2485]], "relaxed_in": "r²SCAN+rVV10", "before_relaxation": {"source": "a calculated one from the Alexandria database", "space_group": "R3m", "cell": {"a": 4.614, "c": 22.33}, "sites": [["Ca", "3a", 0, 0, 0], ["La", "3a", 0, 0, 0.4921], ["Sb", "3a", 0, 0, 0.7466], ["Te", "3a", 0, 0, 0.2479]]}}, "values": {"formation_energy_eV_per_atom": -1.661, "energy_above_hull_meV_per_atom": 62, "cohesive_energy_eV_per_atom": 4.6, "band_gap_eV": 0.66, "gap_is_direct": false, "least_direct_gap_eV": 1.26, "density_g_per_cm3": 5.26, "volume_Å3_per_atom": 33.78, "magnetic_order": "none", "formation_energy_with_spin_orbit_eV_per_atom": -1.659, "band_gap_with_spin_orbit_eV": 0.46, "least_direct_gap_with_spin_orbit_eV": 1.14, "dimensions_of_bonding": 3, "is_polar": true, "nearest_neighbours_Å": {"La–Sb": 3.18, "Ca–Sb": 3.19, "Ca–Te": 3.25}, "neighbours": {"Ca": "3 Sb at 3.19 Å and 3 Te at 3.25 Å", "La": "3 Sb at 3.18 Å and 3 Te at 3.32 Å", "Sb": "3 La at 3.18 Å and 3 Ca at 3.19 Å", "Te": "3 Ca at 3.25 Å and 3 La at 3.32 Å [TeCa₃La₃ octahedron]"}, "lowest_mixture_of_other_formulas": [{"formula": "CaTe", "space_group": "Fm-3m", "share_of_atoms": 0.5, "formation_energy_eV_per_atom": -1.927, "structure_is_from": "the Materials Project"}, {"formula": "LaSb", "space_group": "Fm-3m", "share_of_atoms": 0.5, "formation_energy_eV_per_atom": -1.52, "structure_is_from": "the Materials Project"}], "energy_above_that_mixture_meV_per_atom": 62}, "notes_on_the_results": {"notes": ["With a gap as narrow as this crystal's, r²SCAN+rVV10 can put the wrong valley lowest, as it does in Ge.", "Through its 3 Te, Ca shares edges with 3 La, and corners with 6 Ca (Ca–Te–Ca 90°) and 3 La. Through its 3 Te, La shares edges with 3 Ca, and corners with 3 Ca and 6 La (La–Te–La 88°). That count leaves out Sb.", "The formation energy is relative to fcc Ca, double hcp La, rhombohedral Sb and trigonal Te.", "No moments survive from a start with parallel spins.", "The band gap is indirect, from Γ to the zone-boundary point k = (0, 0.5, 1). The least direct gap lies at the zone-boundary point k = (0, 0.5, 1). Here k is in the reciprocal axes of the conventional cell."]}, "run_times": {"relaxation_and_ground_state": ["The learned potential PET-MAD, first guess at the structure, which DFT may not use (4 atoms): 12 s on 4 vCPUs (AMD EPYC).", "r²SCAN+rVV10 single point, 3 runs (4 atoms): from 7 s (108 k-points) to 11 s (64 k-points, spin-polarised) on 4 vCPUs, summing to 28 s.", "r²SCAN+rVV10 relaxation (4 atoms, 196 k-points, 6 steps): 14 s on 4 vCPUs (AMD EPYC).", "r²SCAN+rVV10 single point with band energies, 2 runs (4 atoms, 196 k-points): 8 s (bands at 8 k-points) and 15 s (bands at 98 k-points) on 4 vCPUs (AMD EPYC).", "r²SCAN+rVV10+SOC single point with band energies (4 atoms, 108 k-points, bands at 10 k-points): 16 s on 4 vCPUs (AMD EPYC).", "r²SCAN+rVV10+SOC single point with band energies (4 atoms, 108 k-points, with a search for the band edges over many further k-points): 9 s on 16 vCPUs (AMD EPYC).", "Together these used 8.6 vCPU-minutes."]}}